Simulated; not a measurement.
{"material": "amorphous Y₀.₇Nb₀.₃O₁.₈ on 4H-SiC", "family": "amorphous insulators on GaN and silicon carbide", "design": {"channel": "4H-SiC", "host": "Y", "guest": "Nb", "share": 0.3, "nitrogen": 0}, "what": "one cell of amorphous Y₀.₇Nb₀.₃O₁.₈", "formula": "Nb11Y25O65", "method": "Quenched from the melt with the learned potential PET-MAD, which also gave the vibrations, and relaxed with its cell in r²SCAN (our DFT code). The gap with vibrations is from one snapshot, so its difference from the gap at rest is noisy. A gap is at Γ. It passes over one filled level for every 20 anions, and up to as many empty ones that are spread over fewer than ten atoms. The optical permittivity is from r²SCAN in VASP.", "check_against_measurements": {"summary": "Barriers for holes were compared with 18 photoemission values from three groups, mostly of simple oxides on GaN. A change of insulator within one group's values was 0.63 eV off, against 1.03 eV for predicting no change, but among the metal oxides alone it was hardly better than predicting no change. Barriers for electrons failed the same check (1.6 eV off, no better than no change), and oxynitrides, the interface's own dipole and the other properties are unchecked.", "properties": {"barrier for holes": {"bar": "missed, with an error in a change of 0.63 eV, where 0.5 was allowed and predicting no change gives 1.03", "least_change_taken_as_resolved": "0.65 eV"}}, "failed": {"barrier for electrons": "an error in a change of 1.63 eV, against a bar of 0.50 and 1.60 for predicting no change"}}, "known_limit": "Against 12 measured cases on GaN and SiC, ten of this method's conduction edges were within about 0.8 eV, as often high as low. MgO's was about 3 eV too low, and that of an oxide of Al and Ti 1.5 eV too high. So a change in the barrier for electrons between insulators was no better than predicting none.", "caveats": ["By our own rule, a cell is partly crystallised if its cations' strongest Bragg peak is over half a perfect crystal's. Glassy ones have 0.15 to 0.4 of it, and some lie between.", "The hybrid's gaps of these glasses can miss those of real films by about 2 eV either way. Silica's is 9.9 eV against a measured 8.9 (Afanas'ev and Stesmans, 2000), and MgO's barriers on GaN are 2.3 eV for holes and 0.1 for electrons, against a measured 1.2 and 2.8 (Supardan and colleagues, 2019)."], "quench_ps": 14.4, "partly_crystallised": false, "density_g_cm3": 4.987, "optical_permittivity_zz": 4.089, "gap_ev": {"r2scan": 3.755, "hse06": 4.827, "dielectric_dependent_pbe0": 5.546, "dielectric_dependent_pbe0_with_vibrations": 5.392}, "cations": {"Nb": {"anions_around": 5.818, "median_bond_angstrom": 1.974}, "Y": {"anions_around": 6.88, "median_bond_angstrom": 2.317}}, "largest_force_left_ev_angstrom": 0.036, "structure_from_learned_potential": {"lattice_angstrom": [[11.328, 0.0, 0.0], [0.0, 11.328, 0.0], [0.0, 0.0, 11.328]], "sites_fractional": [["O", 0.3369, 0.9232, 0.1852], ["Nb", 0.4192, 0.1704, 0.4104], ["Y", 0.2897, 0.1892, 0.0697], ["O", 0.1717, 0.5975, 0.0565], ["Nb", 0.2453, 0.6715, 0.4168], ["O", 0.4751, 0.8892, 0.7623], ["O", 0.691, 0.6843, 0.0276], ["Nb", 0.5209, 0.2485, 0.6604], ["O", 0.4718, 0.5861, 0.0438], ["O", 0.3383, 0.2059, 0.2737], ["Y", 0.9453, 0.1205, 0.1785], ["O", 0.1761, 0.302, 0.6685], ["O", 0.8588, 0.1588, 0.3636], ["O", 0.6234, 0.3924, 0.6299], ["Y", 0.5021, 0.442, 0.9108], ["Y", 0.1989, 0.9862, 0.2882], ["O", 0.5168, 0.5972, 0.7824], ["O", 0.7185, 0.7202, 0.7499], ["Y", 0.147, 0.7535, 0.6749], ["O", 0.5424, 0.533, 0.306], ["O", 0.5875, 0.2077, 0.4984], ["Y", 0.7859, 0.8385, 0.1114], ["O", 0.0651, 0.0912, 0.5049], ["O", 0.0064, 0.9555, 0.2937], ["O", 0.382, 0.7858, 0.4337], ["O", 0.1235, 0.805, 0.4859], ["O", 0.511, 0.0404, 0.3563], ["O", 0.3936, 0.3414, 0.4737], ["O", 0.8584, 0.2366, 0.8764], ["O", 0.9411, 0.7435, 0.9717], ["Y", 0.5693, 0.727, 0.3938], ["Y", 0.8203, 0.381, 0.0127], ["Y", 0.5222, 0.9498, 0.1656], ["O", 0.9485, 0.6458, 0.4222], ["O", 0.9735, 0.4492, 0.9014], ["O", 0.1561, 0.7473, 0.2807], ["O", 0.7448, 0.1982, 0.122], ["Y", 0.733, 0.0872, 0.9309], ["O", 0.7011, 0.9397, 0.2485], ["Y", 0.9185, 0.616, 0.8098], ["O", 0.4969, 0.1256, 0.0871], ["O", 0.8631, 0.8756, 0.4647], ["O", 0.8241, 0.4297, 0.4111], ["O", 0.6312, 0.1853, 0.7593], ["Y", 0.3206, 0.7349, 0.1334], ["Nb", 0.6554, 0.5749, 0.692], ["O", 0.9784, 0.3059, 0.1064], ["Y", 0.6366, 0.4064, 0.4306], ["Y", 0.2807, 0.4477, 0.6078], ["Nb", 0.3246, 0.9148, 0.8495], ["O", 0.4216, 0.3549, 0.746], ["Y", 0.2044, 0.1093, 0.6381], ["Y", 0.8548, 0.5595, 0.2745], ["O", 0.2685, 0.9269, 0.6754], ["Y", 0.9975, 0.9342, 0.8795], ["O", 0.8881, 0.9996, 0.0399], ["O", 0.2898, 0.6462, 0.5887], ["Y", 0.5709, 0.7711, 0.8923], ["Y", 0.0544, 0.2798, 0.819], ["O", 0.7034, 0.4646, 0.1489], ["O", 0.0762, 0.0906, 0.7851], ["O", 0.9635, 0.8, 0.7257], ["O", 0.7076, 0.4777, 0.8444], ["Y", 0.7787, 0.3296, 0.7325], ["Nb", 0.9231, 0.1625, 0.5143], ["O", 0.6386, 0.9228, 0.0017], ["O", 0.3262, 0.6016, 0.2911], ["Nb", 0.5842, 0.2572, 0.1253], ["O", 0.5529, 0.2933, 0.2881], ["Y", 0.7968, 0.8767, 0.6525], ["Nb", 0.0969, 0.4236, 0.0725], ["O", 0.067, 0.5733, 0.6908], ["Nb", 0.6018, 0.6055, 0.1499], ["Y", 0.3752, 0.4143, 0.2705], ["Y", 0.6985, 0.0277, 0.4122], ["O", 0.3094, 0.0642, 0.9092], ["O", 0.3976, 0.8185, 0.9683], ["O", 0.617, 0.5976, 0.532], ["O", 0.4127, 0.127, 0.619], ["Nb", 0.0496, 0.7116, 0.0949], ["O", 0.8164, 0.9711, 0.8118], ["O", 0.1714, 0.5154, 0.4527], ["Y", 0.9764, 0.4932, 0.5357], ["O", 0.1802, 0.8296, 0.8523], ["O", 0.9328, 0.7489, 0.2178], ["O", 0.1348, 0.8433, 0.0752], ["O", 0.1818, 0.3235, 0.9604], ["Nb", 0.9868, 0.8112, 0.3808], ["O", 0.965, 0.5336, 0.1219], ["O", 0.714, 0.687, 0.2631], ["O", 0.4319, 0.3501, 0.0846], ["O", 0.6276, 0.3081, 0.9679], ["O", 0.1389, 0.113, 0.1577], ["O", 0.8078, 0.0747, 0.5849], ["O", 0.6201, 0.8803, 0.5229], ["Y", 0.4303, 0.9227, 0.5682], ["O", 0.9341, 0.3009, 0.6121], ["O", 0.1977, 0.3879, 0.1905], ["O", 0.5096, 0.7535, 0.2015], ["O", 0.2974, 0.0588, 0.4519], ["O", 0.8259, 0.5217, 0.6614]]}, "structure_after_r2scan": {"lattice_angstrom": [[11.337, 0.043, 0.056], [0.043, 10.893, 0.093], [0.056, 0.093, 11.555]], "sites_fractional": [["O", 0.3352, 0.9383, 0.184], ["Nb", 0.4215, 0.1586, 0.4193], ["Y", 0.2895, 0.1908, 0.0762], ["O", 0.1674, 0.5966, 0.0575], ["Nb", 0.2546, 0.6848, 0.4204], ["O", 0.4673, 0.8801, 0.7697], ["O", 0.7015, 0.6637, 0.0312], ["Nb", 0.5193, 0.24, 0.6611], ["O", 0.489, 0.593, 0.0185], ["O", 0.3241, 0.2034, 0.2947], ["Y", 0.9413, 0.1154, 0.1723], ["O", 0.1885, 0.3146, 0.6627], ["O", 0.8466, 0.15, 0.343], ["O", 0.6248, 0.3863, 0.629], ["Y", 0.51, 0.4326, 0.9045], ["Y", 0.197, 0.0012, 0.2927], ["O", 0.5189, 0.5881, 0.7689], ["O", 0.7168, 0.7239, 0.7492], ["Y", 0.1459, 0.7619, 0.6838], ["O", 0.5353, 0.528, 0.3038], ["O", 0.5887, 0.1972, 0.5016], ["Y", 0.7791, 0.8256, 0.1157], ["O", 0.0659, 0.1537, 0.4684], ["O", 0.0042, 0.9592, 0.3015], ["O", 0.4015, 0.7777, 0.4223], ["O", 0.1115, 0.7955, 0.4983], ["O", 0.5123, 0.037, 0.3515], ["O", 0.4112, 0.3526, 0.4805], ["O", 0.8614, 0.2409, 0.878], ["O", 0.9334, 0.7489, 0.9638], ["Y", 0.5938, 0.7413, 0.3816], ["Y", 0.8167, 0.3918, 0.9991], ["Y", 0.5202, 0.9518, 0.167], ["O", 0.9537, 0.6277, 0.4101], ["O", 0.9802, 0.4615, 0.9076], ["O", 0.1723, 0.781, 0.3011], ["O", 0.7327, 0.1731, 0.1299], ["Y", 0.7227, 0.0897, 0.9393], ["O", 0.687, 0.9042, 0.2686], ["Y", 0.9112, 0.6227, 0.8048], ["O", 0.4896, 0.1339, 0.0936], ["O", 0.8605, 0.8669, 0.4677], ["O", 0.8494, 0.3809, 0.4249], ["O", 0.625, 0.1719, 0.761], ["Y", 0.3081, 0.7453, 0.1384], ["Nb", 0.6622, 0.5747, 0.6828], ["O", 0.9662, 0.3094, 0.1071], ["Y", 0.6192, 0.3997, 0.434], ["Y", 0.3029, 0.4614, 0.6166], ["Nb", 0.3186, 0.9206, 0.8543], ["O", 0.4238, 0.3475, 0.7493], ["Y", 0.1913, 0.1171, 0.6186], ["Y", 0.8618, 0.53, 0.2777], ["O", 0.263, 0.9356, 0.6824], ["Y", 0.9876, 0.9477, 0.8735], ["O", 0.8816, 0.9924, 0.0382], ["O", 0.3032, 0.6749, 0.5957], ["Y", 0.5632, 0.7571, 0.9015], ["Y", 0.0602, 0.2937, 0.8075], ["O", 0.6959, 0.435, 0.1557], ["O", 0.0761, 0.0982, 0.7727], ["O", 0.9588, 0.8096, 0.7251], ["O", 0.7146, 0.472, 0.8339], ["Y", 0.7834, 0.3073, 0.7214], ["Nb", 0.9129, 0.2098, 0.4801], ["O", 0.6356, 0.9148, 0.0082], ["O", 0.3119, 0.6028, 0.2867], ["Nb", 0.5883, 0.2625, 0.1354], ["O", 0.5455, 0.2804, 0.2967], ["Y", 0.7918, 0.892, 0.6536], ["Nb", 0.0937, 0.4207, 0.0667], ["O", 0.0729, 0.5744, 0.7008], ["Nb", 0.5943, 0.5907, 0.1492], ["Y", 0.3645, 0.4112, 0.2791], ["Y", 0.6999, 0.0308, 0.4129], ["O", 0.3115, 0.0735, 0.9145], ["O", 0.3892, 0.8203, 0.9733], ["O", 0.6292, 0.5982, 0.5224], ["O", 0.4045, 0.1279, 0.609], ["Nb", 0.038, 0.711, 0.083], ["O", 0.8102, 0.9881, 0.8075], ["O", 0.1894, 0.5227, 0.4684], ["Y", 0.9993, 0.494, 0.5478], ["O", 0.171, 0.837, 0.8604], ["O", 0.9398, 0.7493, 0.217], ["O", 0.132, 0.842, 0.0859], ["O", 0.1796, 0.3216, 0.9575], ["Nb", 0.987, 0.8079, 0.3821], ["O", 0.9606, 0.5367, 0.1216], ["O", 0.7218, 0.6593, 0.2557], ["O", 0.4416, 0.3679, 0.0961], ["O", 0.6329, 0.2966, 0.9694], ["O", 0.1337, 0.1162, 0.1516], ["O", 0.8139, 0.1093, 0.5704], ["O", 0.6198, 0.8867, 0.5315], ["Y", 0.4228, 0.8937, 0.5804], ["O", 0.9496, 0.3082, 0.6267], ["O", 0.1972, 0.3786, 0.1807], ["O", 0.5115, 0.7444, 0.1931], ["O", 0.301, 0.0345, 0.4566], ["O", 0.8309, 0.5255, 0.6536]]}, "run_times": ["r²SCAN and HSE06 on the channel's crystal in our DFT code (8 atoms): 8 s on 16 vCPUs (Intel Xeon).", "melt, quench and vibrations of the glass with PET-MAD, 6 runs (101 atoms): 1,978 to 2,831 s each on 4 vCPUs (AMD EPYC).", "r²SCAN relaxation of the glass in our DFT code, 6 runs (101 atoms): 98 to 548 s each on 16 vCPUs (AMD EPYC, Intel Xeon).", "levels of the glass in our DFT code, once with HSE06 and twice with dielectric-dependent PBE0, 6 runs (101 atoms): 215 to 420 s each on 16 vCPUs (AMD EPYC, Intel Xeon).", "melt and quench of the insulator on the channel with PET-MAD, 10 runs (275 atoms): 1,303 to 2,645 s each on 16 vCPUs (AMD EPYC).", "r²SCAN relaxation of the stack in our DFT code, 10 runs (371 atoms): 199 to 334 s each on 16 vCPUs (AMD EPYC, Intel Xeon)."]}